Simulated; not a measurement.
{"formula": "InTa2F11", "space_group": "Ibam", "property": "electronic permittivity and Born charges", "method": {"name": "HSE06 perturbation theory, with the ions held, on the structure from r²SCAN", "program": "dft", "known_error": "In our tests of HSE06 on 19 crystals without moments, the electronic permittivity was typically 2% from the measured one, and at worst 35% too low."}, "notes": ["The indices and the reflectance, at normal incidence, hold well below the gap and above the vibrations, and the polarisability is by Clausius and Mossotti's relation. A single permittivity is a mean over directions, and the single index and the reflectance follow from the mean electronic permittivity. The principal indices are listed lowest first, and the birefringence is their spread.", "Tensors have x along a and y in the plane of a and b, and a Born tensor is that of the atom at its site's listed position, with a row for each direction of the field. An element's sites are numbered in the structure's order.", "The values leave out spin–orbit coupling.", "The remaining notes are on the crystal's structure and ground state.", "The gap of a halide in r²SCAN is typically 25 to 35% too narrow, by our tests.", "With spin–orbit coupling a gap in r²SCAN is usually too narrow, so it needn't be nearer the real one than the gap without."], "caution": "Some of these results are doubtful; see the notes after them.", "values": {"electronic_permittivity": 2.25, "refractive_index": 1.5, "principal_refractive_indices": [1.488, 1.491, 1.518], "birefringence": 0.031, "reflectance_below_the_gap": 0.04, "electronic_polarisability_Å3_per_formula_unit": 17.9, "electronic_permittivity_tensor": [[2.21, 0, 0], [0, 2.31, 0], [0, 0, 2.22]], "born_charges_e": [{"site": "In", "mean": 1.85, "tensor": [[1.38, 0, 0], [0, 1.74, 0], [0, 0, 2.43]]}, {"site": "Ta", "mean": 5.44, "tensor": [[5.72, 0.28, 0], [0.31, 5.92, 0], [0, 0, 4.67]]}, {"site": "F1", "mean": -1.32, "tensor": [[-0.99, -0.89, 0], [-0.94, -2.63, 0], [0, 0, -0.36]]}, {"site": "F2", "mean": -1.22, "tensor": [[-2.53, -0.57, 0], [-0.48, -0.72, 0], [0, 0, -0.41]]}, {"site": "F3", "mean": -1.14, "tensor": [[-0.63, -0.29, 0.28], [-0.18, -1.4, 0.95], [0.15, 0.92, -1.39]]}, {"site": "F4", "mean": -1.1, "tensor": [[-1.06, -0.37, -0.67], [-0.43, -0.97, -0.58], [-0.63, -0.46, -1.25]]}]}, "structure": {"cell": {"a": 7.865, "b": 10.095, "c": 12.845}, "sites": [["In", "4a", 0, 0, 0.25], ["Ta", "8j", 0.1136, 0.3141, 0], ["F", "4d", 0.5, 0, 0], ["F", "8j", 0.1344, 0.7103, 0], ["F", "16k", 0.0989, 0.1807, 0.1034], ["F", "16k", 0.2366, 0.4034, 0.1051]], "relaxed_in": "r²SCAN", "starting_structure": "a calculated one from the Alexandria database"}, "ground_state": {"method": "r²SCAN", "program": "dft", "energy_above_hull_meV_per_atom": 45, "magnetic_order": "none"}, "notes_on_the_results": {"notes": ["The structure's stability wasn't tested in HSE06. In r²SCAN a vibration at Γ is imaginary, at 37i cm⁻¹."]}, "run_times": {"this_property": ["HSE06 single point (28 atoms, 8 k-points): 31 s on 16 vCPUs (Intel Xeon).", "HSE06 DFPT permittivity and Born charges with their ground state (28 atoms, 8 k-points, further k-points of its own for the field's response): 97 s on 32 vCPUs (Intel Xeon).", "Together these used 60 vCPU-minutes."]}}